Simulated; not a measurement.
{"material": "Cd(0001) on Ti₅Si₃(10−10) (Mn₅Si₃ structure)", "family": "metal films on silicides and a germanide", "design": {"metal": "Cd(0001)", "substrate": "Ti5Si3(10-10)"}, "interface": "Cd(0001) on Ti₅Si₃(10−10) (Mn₅Si₃ structure)", "metal_structure": "hcp", "model": "A clean film on a clean face, at 0 K. It is strained to a common cell with at least six of its atoms to a layer, and never to a smaller one or a multiple of that, even where the two lattices match, so it usually meets the face at many different sites. The work of adhesion is the work to part them, or twice the metal's surface energy if that is less. The contact angle follows from it by the Young–Dupré equation.", "method": "r²SCAN+rVV10 with PAW at 450 eV, in the DFT code. The learned potential PET-MAD searched for the face's reconstruction and the film's placing, and DFT relaxed the lowest that it found, with the ceramic's lower half held and the film's outer layers rigid. There is no dipole correction. Each material's crystal and surface energy, and an insulator's band edges, were calculated once beforehand, and aren't among this design's timed runs.", "check_against_measurements": {"summary": "No measurement of wetting was found for these crystals, so the values are unchecked. On insulating oxides and halides, the same method's changes were 0.73 J/m² off, against 0.84 for predicting none.", "properties": {}}, "work_of_adhesion_J_per_m2": 0.92, "work_to_part_J_per_m2": 1.5, "work_to_part_before_sides_relax_J_per_m2": 1.9, "work_to_part_by_PET_MAD_J_per_m2": 1.34, "given_back_as_sides_relax_J_per_m2": {"film": 0.26, "ceramic": 0.13}, "contact_angle_degrees": 0, "metal_surface_energy_J_per_m2": 0.46, "ceramic_surface_energy_mean_of_both_faces_J_per_m2": 2.5, "first_layer_above_highest_ceramic_atom_angstrom": 2.25, "first_layer_to_nearest_ceramic_atom": {"Cd–Si": {"least_angstrom": 2.75, "mean_angstrom": 2.99, "film_atoms": 10, "film_atoms_near_the_least": 6, "near_means_within_angstrom": 0.35}, "Cd–Ti": {"least_angstrom": 2.87, "mean_angstrom": 3.2, "film_atoms": 10, "film_atoms_near_the_least": 8, "near_means_within_angstrom": 0.35}}, "in_the_top_angstrom_of_a_cell_of_the_bare_face": "2 Si and 4 Ti", "area_angstrom2": 75.8, "film_principal_strains": [0.0013, -0.0081], "angle_as_laid_between_film_shortest_in_plane_bond_and_face_shortest_repeat_degrees": 30.2, "k_mesh": [5, 2, 1], "crystals": ["Ti₅Si₃ is indexed in P63/mcm, with a = 7.432 Å, c = 5.100 Å, as DFT relaxed it. It started from the Crystallography Open Database's entry 1541130, which PET-MAD relaxed first."], "structure_relaxed_by_PET_MAD": {"cell_angstrom": [[0.0, 5.1, 0.0], [-14.864, 0.0, 0.0], [0.0, 0.0, 33.242]], "elements": ["Si", "Si", "Si", "Si", "Ti", "Ti", "Ti", "Ti", "Ti", "Ti", "Ti", "Ti", "Si", "Si", "Ti", "Ti", "Ti", "Ti", "Si", "Si", "Ti", "Ti", "Ti", "Ti", "Ti", "Ti", "Ti", "Ti", "Si", "Si", "Si", "Si", "Si", "Si", "Si", "Si", "Ti", "Ti", "Ti", "Ti", "Ti", "Ti", "Ti", "Ti", "Si", "Si", "Ti", "Ti", "Ti", "Ti", "Si", "Si", "Ti", "Ti", "Ti", "Ti", "Ti", "Ti", "Ti", "Ti", "Si", "Si", "Si", "Si", "Cd", "Cd", "Cd", "Cd", "Cd", "Cd", "Cd", "Cd", "Cd", "Cd", "Cd", "Cd", "Cd", "Cd", "Cd", "Cd", "Cd", "Cd", "Cd", "Cd", "Cd", "Cd", "Cd", "Cd", "Cd", "Cd", "Cd", "Cd", "Cd", "Cd", "Cd", "Cd", "Cd", "Cd", "Cd", "Cd", "Cd", "Cd", "Cd", "Cd"], "positions_angstrom": [[-5.969, 1.273, 5.5], [-13.401, 1.273, 5.5], [-1.464, 3.825, 5.5], [-8.896, 3.825, 5.5], [-3.716, 5.099, 5.896], [-11.148, 5.099, 5.896], [-3.718, 2.549, 5.88], [-11.15, 2.549, 5.88], [-6.492, 3.821, 6.388], [-13.923, 3.821, 6.388], [-0.942, 1.277, 6.388], [-8.374, 1.277, 6.388], [-4.537, 3.82, 8.013], [-11.969, 3.82, 8.013], [-5.578, 1.273, 8.05], [-13.01, 1.273, 8.05], [-1.857, 3.827, 8.05], [-9.289, 3.827, 8.05], [-2.897, 1.278, 8.013], [-10.329, 1.278, 8.013], [-0.925, 1.276, 9.636], [-8.357, 1.276, 9.636], [-6.508, 3.825, 9.636], [-13.94, 3.825, 9.636], [-3.716, 5.1, 10.157], [-11.148, 5.1, 10.157], [-3.716, 2.55, 10.16], [-11.148, 2.55, 10.16], [-1.457, 3.825, 10.553], [-8.889, 3.825, 10.553], [-5.974, 1.275, 10.553], [-13.406, 1.275, 10.553], [-2.277, 1.276, 11.942], [-9.687, 1.277, 11.926], [-5.157, 3.827, 11.944], [-12.61, 3.828, 11.927], [-0.021, -0.004, 12.338], [-7.413, 0.006, 12.336], [-0.02, 2.556, 12.336], [-7.412, 2.546, 12.338], [-2.772, 3.823, 12.884], [-10.196, 3.825, 12.867], [-4.66, 1.276, 12.887], [-12.1, 1.277, 12.87], [-0.799, 3.819, 14.551], [-8.147, 3.829, 14.494], [-1.93, 1.268, 14.467], [-9.271, 1.275, 14.432], [-5.506, 3.821, 14.47], [-13.028, 3.826, 14.436], [-6.636, 1.27, 14.552], [-14.154, 1.277, 14.495], [-4.668, 1.265, 16.166], [-12.081, 1.283, 15.841], [-2.774, 3.816, 16.158], [-10.222, 3.833, 15.839], [0.089, 5.1, 16.764], [-7.535, 5.097, 16.778], [0.096, 2.546, 16.78], [-7.53, 2.553, 16.763], [-5.22, 3.815, 16.971], [-12.487, 3.834, 16.891], [-2.221, 1.268, 16.968], [-9.816, 1.285, 16.886], [-10.154, 3.776, 18.702], [-8.739, 6.342, 19.454], [-13.571, 3.79, 19.458], [-12.165, 6.328, 18.704], [-16.461, 3.884, 18.893], [-14.996, 6.382, 19.602], [-19.244, 3.949, 19.637], [-17.933, 6.499, 19.638], [-22.187, 3.835, 19.606], [-20.715, 6.436, 18.9], [-11.859, 4.977, 21.529], [-10.471, 7.527, 21.506], [-14.814, 4.87, 22.225], [-13.287, 7.455, 22.246], [-17.812, 4.844, 22.251], [-16.317, 7.445, 22.102], [-20.87, 4.899, 22.104], [-19.377, 7.396, 22.253], [-9.042, 4.907, 22.243], [-22.379, 7.425, 22.226], [-10.424, 4.011, 24.957], [-8.938, 6.561, 24.957], [-13.397, 4.011, 24.957], [-11.911, 6.561, 24.957], [-16.37, 4.011, 24.957], [-14.884, 6.561, 24.957], [-19.343, 4.011, 24.957], [-17.856, 6.561, 24.957], [-22.315, 4.011, 24.957], [-20.829, 6.561, 24.957], [-11.911, 4.861, 27.742], [-10.424, 7.411, 27.742], [-14.884, 4.861, 27.742], [-13.397, 7.411, 27.742], [-17.856, 4.861, 27.742], [-16.37, 7.411, 27.742], [-20.829, 4.861, 27.742], [-19.343, 7.411, 27.742], [-8.938, 4.861, 27.742], [-22.315, 7.411, 27.742]]}, "structure_relaxed_by_DFT": {"cell_angstrom": [[0.0, 5.1, 0.0], [-14.864, 0.0, 0.0], [0.0, 0.0, 33.242]], "elements": ["Si", "Si", "Si", "Si", "Ti", "Ti", "Ti", "Ti", "Ti", "Ti", "Ti", "Ti", "Si", "Si", "Ti", "Ti", "Ti", "Ti", "Si", "Si", "Ti", "Ti", "Ti", "Ti", "Ti", "Ti", "Ti", "Ti", "Si", "Si", "Si", "Si", "Si", "Si", "Si", "Si", "Ti", "Ti", "Ti", "Ti", "Ti", "Ti", "Ti", "Ti", "Si", "Si", "Ti", "Ti", "Ti", "Ti", "Si", "Si", "Ti", "Ti", "Ti", "Ti", "Ti", "Ti", "Ti", "Ti", "Si", "Si", "Si", "Si", "Cd", "Cd", "Cd", "Cd", "Cd", "Cd", "Cd", "Cd", "Cd", "Cd", "Cd", "Cd", "Cd", "Cd", "Cd", "Cd", "Cd", "Cd", "Cd", "Cd", "Cd", "Cd", "Cd", "Cd", "Cd", "Cd", "Cd", "Cd", "Cd", "Cd", "Cd", "Cd", "Cd", "Cd", "Cd", "Cd", "Cd", "Cd", "Cd", "Cd"], "positions_angstrom": [[-5.969, 1.273, 5.5], [-13.401, 1.273, 5.5], [-1.464, 3.825, 5.5], [-8.896, 3.825, 5.5], [-3.716, 5.099, 5.896], [-11.148, 5.099, 5.896], [-3.718, 2.549, 5.88], [-11.15, 2.549, 5.88], [-6.492, 3.821, 6.388], [-13.923, 3.821, 6.388], [-0.942, 1.277, 6.388], [-8.374, 1.277, 6.388], [-4.537, 3.82, 8.013], [-11.969, 3.82, 8.013], [-5.578, 1.273, 8.05], [-13.01, 1.273, 8.05], [-1.857, 3.827, 8.05], [-9.289, 3.827, 8.05], [-2.897, 1.278, 8.013], [-10.329, 1.278, 8.013], [-0.925, 1.276, 9.636], [-8.357, 1.276, 9.636], [-6.508, 3.825, 9.636], [-13.94, 3.825, 9.636], [-3.716, 5.1, 10.157], [-11.148, 5.1, 10.157], [-3.716, 2.55, 10.16], [-11.148, 2.55, 10.16], [-1.457, 3.825, 10.553], [-8.889, 3.825, 10.553], [-5.974, 1.275, 10.553], [-13.406, 1.275, 10.553], [-2.274, 1.276, 11.945], [-9.689, 1.276, 11.928], [-5.161, 3.827, 11.945], [-12.61, 3.828, 11.928], [-0.015, 0.002, 12.333], [-7.42, 0.004, 12.329], [-0.015, 2.555, 12.329], [-7.42, 2.551, 12.332], [-2.779, 3.827, 12.883], [-10.215, 3.828, 12.85], [-4.656, 1.277, 12.886], [-12.084, 1.279, 12.854], [-0.788, 3.824, 14.53], [-8.18, 3.838, 14.477], [-1.873, 1.276, 14.46], [-9.291, 1.286, 14.44], [-5.568, 3.825, 14.46], [-13.011, 3.838, 14.44], [-6.652, 1.273, 14.53], [-14.124, 1.289, 14.478], [-4.634, 1.28, 16.063], [-12.04, 1.298, 15.806], [-2.811, 3.83, 16.057], [-10.268, 3.847, 15.798], [0.091, 5.118, 16.702], [-7.547, 5.104, 16.728], [0.104, 2.554, 16.729], [-7.533, 2.567, 16.7], [-5.218, 3.829, 16.963], [-12.481, 3.844, 16.918], [-2.225, 1.279, 16.962], [-9.824, 1.294, 16.916], [-10.137, 3.818, 18.66], [-8.666, 6.383, 19.41], [-13.644, 3.838, 19.412], [-12.166, 6.372, 18.672], [-16.51, 3.891, 18.795], [-15.019, 6.403, 19.553], [-19.244, 3.937, 19.619], [-17.931, 6.488, 19.618], [-22.156, 3.849, 19.554], [-20.664, 6.439, 18.797], [-11.869, 4.948, 21.438], [-10.461, 7.498, 21.404], [-14.793, 4.868, 22.239], [-13.258, 7.446, 22.246], [-17.793, 4.85, 22.236], [-16.317, 7.443, 22.045], [-20.872, 4.891, 22.049], [-19.399, 7.399, 22.233], [-9.068, 4.893, 22.241], [-22.402, 7.416, 22.238], [-10.423, 4.002, 24.9], [-8.936, 6.552, 24.9], [-13.395, 4.002, 24.9], [-11.909, 6.552, 24.9], [-16.368, 4.002, 24.9], [-14.882, 6.552, 24.9], [-19.341, 4.002, 24.9], [-17.854, 6.552, 24.9], [-22.314, 4.002, 24.9], [-20.827, 6.552, 24.9], [-11.909, 4.852, 27.686], [-10.423, 7.402, 27.686], [-14.882, 4.852, 27.686], [-13.395, 7.402, 27.686], [-17.854, 4.852, 27.686], [-16.368, 7.402, 27.686], [-20.827, 4.852, 27.686], [-19.341, 7.402, 27.686], [-8.936, 4.852, 27.686], [-22.314, 7.402, 27.686]]}, "work_of_adhesion_is_capped": "The calculated work to part is larger than the metal's own work of cohesion, so the work of adhesion is the latter. The work to part is the interface's, and a margin of under about 0.1 J/m² doesn't settle which would break first.", "run_times": ["search of a film's placings with PET-MAD (104 atoms): 85 s on 16 vCPUs (AMD EPYC).", "r²SCAN+rVV10 relaxation of a slab, 5 runs (40 to 104 atoms): 64 to 477 s each on 16 vCPUs (AMD EPYC, Intel Xeon)."]}